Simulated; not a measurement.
{"formula": "Ag7Ga3", "space_group": "C2/m", "property": "optical response and colour of a metal", "method": {"name": "r²SCAN", "program": "dft", "known_error": "In our tests on 21 metals, its reflectance near 633 nm missed the measured one by 4 percentage points in the median, but by 19 to 28 in copper, TiN and AuAl₂, and in an earlier test by 38 in VN."}, "notes": ["The spectrum is that of independent particles, without local fields or spin–orbit coupling. The free electrons' damping isn't calculated, but taken as 0.1 eV. The transitions between bands are smeared by 0.1 eV, and their lifetimes, which would smooth peaks and dips, are left out.", "A reflectance is a flat surface's at normal incidence, and the colour is that of its mirror reflection in daylight. They and ε are means over polarisations. The film is free-standing and has that mean ε, and the sunlight is AM1.5G. The sphere is far smaller than the wavelength, and a value for a range is a mean over photon energy.", "r²SCAN puts the filled d bands of Ag too high, so any transitions from them begin too low, in a true metal by some tenths of an eV.", "The lowest plasmon is taken as the first energy at which ε₁ rises through zero with an ε₂ under 2, or under 5 if that zero is sharp. The strongest peak of energy loss can lie far higher. Over 8 eV ε₁ often grazes zero, so the plasmon can be many eV wide, and another zero could have counted. Its energy hasn't been tested against measurement."], "structure": {"cell": {"a": 14.629, "b": 4.119, "c": 5.74, "beta": 102.33}, "sites": [["Ag", "2a", 0, 0, 0], ["Ag", "4i", 0.2029, 0, 0.6094], ["Ag", "4i", 0.3931, 0, 0.1823], ["Ag", "4i", 0.4061, 0, 0.6882], ["Ga", "2c", 0, 0, 0.5], ["Ga", "4i", 0.1984, 0, 0.1116]], "relaxed_in": "r²SCAN", "starting_structure": "a calculated one from the Alexandria database"}, "values": {"unscreened_plasma_energy_of_free_electrons_eV": 6.99, "least_unscreened_plasma_energy_over_polarisations_eV": 6.23, "polarisation_of_plasmon_and_onset": "in the direction in which the crystal conducts best", "lowest_plasmon_eV": 9.5, "interband_onset_eV": null, "reflectance_percent": {"450 nm": 74, "550 nm": 80, "633 nm": 82, "650 nm": 82}, "permittivity_at_633_nm": {"ε1": -22, "ε2": 13}, "interband_ε2": {"0.5 eV": 112, "0.75 eV": 57, "1 eV": 40, "1.25 eV": 28, "1.5 eV": 22, "2 eV": 12, "3 eV": 5.6, "5 eV": 3.9}, "plasmonic_quality_−ε1/ε2_at_633_nm": 1.7, "colour_CIELAB": {"L*": 92, "a*": -1, "b*": 5, "C*": 5}, "sunlight_absorbed_by_an_opaque_piece_percent": 18, "daylight_through_a_10_nm_film_percent": 28, "width_of_hyperbolic_range_eV": 0.0, "absorption_of_a_small_sphere_in_water_um2_per_um3": {"400 to 700 nm": 16, "700 to 1350 nm": 2.0}, "mean_interband_ε2_from_800_to_2500_nm": 45}, "ground_state": {"method": "r²SCAN", "program": "dft", "energy_above_hull_meV_per_atom": 40, "magnetic_order": "none"}, "notes_on_the_results": {"notes": ["The free electrons' plasma energy is 6.99 eV (7.4 along c, 7.3 along b and 6.2 perpendicular to the bc plane). The plasmon is given for light polarised in the direction in which the crystal conducts best. With the transitions between bands, the lowest plasmon lies at 9.50 eV, where that polarisation's ε₁ rises through zero and ε₂, with the free electrons' part, is 1.8.", "For light polarised in the direction in which the crystal conducts best, the ε₂ of the transitions between bands is already over 1 at 0.3 eV, the lowest energy that is looked at, so no onset is given. A clear window, in which it stays under 1 just above the plasmon, is looked for only where the plasmon lies under 5 eV.", "At 633 nm, depending on the polarisation, the reflectance runs from 81 to 83%, a contrast of 2 points.", "The absorption of a small sphere of it in water has no strong, clear peak between 0.5 and 5 eV, but rises to 108 μm² per μm³ by 5 eV. The sphere's plasmon needs ε₁ near −3.5 and a small ε₂."]}, "run_times": {"this_property": ["r²SCAN single point with independent-particle optics (10 atoms, 405 k-points, 139 bands, k·p interpolation between the k-points): 48 s on 16 vCPUs (AMD EPYC)."]}}